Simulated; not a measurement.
{"formula": "C13H11NS2", "space_group": "P-1", "property": "electric field gradients and quadrupole couplings", "method": {"name": "r²SCAN+rVV10", "program": "dft", "known_error": "In our tests on 74 crystals, 83 quadrupole couplings of various elements lay typically 10% from the measured ones, and within 25% four times in five, though small ones can be far off."}, "notes": ["The gradients are for atoms at rest. Vzz is the tensor's principal value of largest size. A coupling is the size of eQVzz/h, for the isotope's tabulated quadrupole moment Q (Stone, IAEA, INDC(NDS)-0833, 2021). A site's number counts its element's sites in the structure's order.", "Our tests had no ²H, and no ¹⁴N in a molecule. Where water or a CH₃, NH₃ or NH₄ group turns, a measured coupling is an average, and can be far smaller.", "The remaining notes are on the crystal's structure and ground state.", "In a crystal of molecules, the gap in r²SCAN+rVV10 was typically 35 to 45% narrower than by G₀W₀ in our tests."], "caution": "Some of these results are doubtful; see the notes after them.", "values": {"sites": {"C1": {"Vzz_1e21_V_per_m2": 2.27, "asymmetry": 0.8}, "C2": {"Vzz_1e21_V_per_m2": -2.34, "asymmetry": 0.12}, "C3": {"Vzz_1e21_V_per_m2": -2.78, "asymmetry": 0.19}, "C4": {"Vzz_1e21_V_per_m2": 3.07, "asymmetry": 0.12}, "C5": {"Vzz_1e21_V_per_m2": 3.14, "asymmetry": 0.16}, "C6": {"Vzz_1e21_V_per_m2": 2.78, "asymmetry": 0.37}, "C7": {"Vzz_1e21_V_per_m2": 2.68, "asymmetry": 0.34}, "C8": {"Vzz_1e21_V_per_m2": 2.13, "asymmetry": 0.97}, "C9": {"Vzz_1e21_V_per_m2": 2.78, "asymmetry": 0.2}, "C10": {"Vzz_1e21_V_per_m2": 2.51, "asymmetry": 0.53}, "C11": {"Vzz_1e21_V_per_m2": -2.02, "asymmetry": 0.26}, "C12": {"Vzz_1e21_V_per_m2": -2.27, "asymmetry": 0.7}, "C13": {"Vzz_1e21_V_per_m2": 2.58, "asymmetry": 0.16}, "H1": {"Vzz_1e21_V_per_m2": 2.72, "asymmetry": 0.03, "isotope": "2H", "quadrupole_coupling_size_MHz": 0.188, "highest_NQR_line_MHz": 0.142}, "H2": {"Vzz_1e21_V_per_m2": 2.72, "asymmetry": 0.03, "isotope": "2H", "quadrupole_coupling_size_MHz": 0.188, "highest_NQR_line_MHz": 0.142}, "H3": {"Vzz_1e21_V_per_m2": 2.8, "asymmetry": 0.02, "isotope": "2H", "quadrupole_coupling_size_MHz": 0.193, "highest_NQR_line_MHz": 0.146}, "H4": {"Vzz_1e21_V_per_m2": 2.89, "asymmetry": 0.06, "isotope": "2H", "quadrupole_coupling_size_MHz": 0.2, "highest_NQR_line_MHz": 0.153}, "H5": {"Vzz_1e21_V_per_m2": 2.89, "asymmetry": 0.05, "isotope": "2H", "quadrupole_coupling_size_MHz": 0.2, "highest_NQR_line_MHz": 0.152}, "H6": {"Vzz_1e21_V_per_m2": 2.9, "asymmetry": 0.06, "isotope": "2H", "quadrupole_coupling_size_MHz": 0.2, "highest_NQR_line_MHz": 0.153}, "H7": {"Vzz_1e21_V_per_m2": 2.88, "asymmetry": 0.07, "isotope": "2H", "quadrupole_coupling_size_MHz": 0.199, "highest_NQR_line_MHz": 0.152}, "H8": {"Vzz_1e21_V_per_m2": 2.75, "asymmetry": 0.02, "isotope": "2H", "quadrupole_coupling_size_MHz": 0.19, "highest_NQR_line_MHz": 0.144}, "H9": {"Vzz_1e21_V_per_m2": 2.82, "asymmetry": 0.09, "isotope": "2H", "quadrupole_coupling_size_MHz": 0.195, "highest_NQR_line_MHz": 0.151}, "H10": {"Vzz_1e21_V_per_m2": 2.84, "asymmetry": 0.04, "isotope": "2H", "quadrupole_coupling_size_MHz": 0.196, "highest_NQR_line_MHz": 0.149}, "H11": {"Vzz_1e21_V_per_m2": 2.71, "asymmetry": 0.02, "isotope": "2H", "quadrupole_coupling_size_MHz": 0.187, "highest_NQR_line_MHz": 0.142}, "N": {"Vzz_1e21_V_per_m2": -9.27, "asymmetry": 0.29, "Vzz_axis": "at 58° to its shortest bond (to C)", "isotope": "14N", "quadrupole_coupling_size_MHz": 4.58, "highest_NQR_line_MHz": 3.77}, "S1": {"Vzz_1e21_V_per_m2": -28.9, "asymmetry": 0.58, "isotope": "33S", "quadrupole_coupling_size_MHz": 48.5, "highest_NQR_line_MHz": 25.6}, "S2": {"Vzz_1e21_V_per_m2": -22.2, "asymmetry": 0.82, "isotope": "33S", "quadrupole_coupling_size_MHz": 37.3, "highest_NQR_line_MHz": 20.6}}}, "structure": {"cell": {"a": 7.208, "b": 8.328, "c": 9.958, "alpha": 108.48, "beta": 98.87, "gamma": 97.07}, "sites": [["C", "2i", 0.0962, 0.2629, 0.0286], ["C", "2i", 0.1009, 0.1361, 0.892], ["C", "2i", 0.1119, 0.0299, 0.7799], ["C", "2i", 0.2046, 0.442, 0.6888], ["C", "2i", 0.2168, 0.2937, 0.5754], ["C", "2i", 0.2221, 0.5989, 0.6697], ["C", "2i", 0.2482, 0.304, 0.4457], ["C", "2i", 0.2525, 0.6138, 0.537], ["C", "2i", 0.2676, 0.4637, 0.4227], ["C", "2i", 0.2983, 0.7861, 0.3999], ["C", "2i", 0.3032, 0.4843, 0.2927], ["C", "2i", 0.3215, 0.6471, 0.2806], ["C", "2i", 0.396, 0.8973, 0.1561], ["H", "2i", -0.0111, 0.2155, 0.0802], ["H", "2i", 0.0668, 0.3832, 0.015], ["H", "2i", 0.1307, 0.9384, 0.6813], ["H", "2i", 0.1843, 0.4317, 0.7916], ["H", "2i", 0.2028, 0.1707, 0.592], ["H", "2i", 0.2151, 0.7152, 0.7559], ["H", "2i", 0.2596, 0.1905, 0.3586], ["H", "2i", 0.2598, 0.9381, 0.168], ["H", "2i", 0.3086, 0.9144, 0.3932], ["H", "2i", 0.4343, 0.9145, 0.0592], ["H", "2i", 0.5085, 0.9746, 0.249], ["N", "2i", 0.2666, 0.7714, 0.5222], ["S", "2i", 0.333, 0.3074, 0.1478], ["S", "2i", 0.3802, 0.6698, 0.1229]], "relaxed_in": "r²SCAN+rVV10", "starting_structure": "a measured one from the Crystallography Open Database"}, "ground_state": {"method": "r²SCAN+rVV10", "program": "dft", "energy_above_hull_meV_per_atom": 260, "magnetic_order": "none"}, "notes_on_the_results": {"notes": ["By Löwdin's projections, N's p orbital along the axis of Vzz holds 1.60 electrons, and the two across it 1.14 each on average. These counts move charge from anions to cations, so they compare only between sites with like neighbours, and to about 0.03 electron. In our tests such counts followed large changes of a gradient, but not always those of about 10%.", "Where the asymmetry is near 1, Vzz's sign and axis say little."]}, "run_times": {"this_property": ["r²SCAN+rVV10 single point with electric field gradients (54 atoms, 96 k-points): 28 s on 16 vCPUs (AMD EPYC).", "r²SCAN+rVV10 single point (54 atoms, 96 k-points): 42 s on 16 vCPUs (AMD EPYC).", "Together these used 19 vCPU-minutes."]}}